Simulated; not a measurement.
{"formula": "Zr6CoAl2", "space_group": "P-62m", "property": "surface energy and work function", "of": {"face": "(1 1 -2 0)", "terminations": ["Zr, with 2 Zr at 0.37 Å beneath it as cut", "2 Zr, with CoAl2 at 0.98 Å beneath it as cut"]}, "method": {"name": "r²SCAN on a slab", "program": "dft", "known_error": "In our r²SCAN tests on four faces of Fe and Ni, work functions were 0.25 to 1.0 eV too low, and Fe's mean surface energy matched measurement; other magnets' are untested."}, "notes": ["The slab was started in the crystal's magnetic order, and no other was tried at the face.", "The surface stress is rough: in our test on one face of a metal, it went from 0.8 to 1.9 N/m with the mesh and the thickness.", "The cut breaks 21.8 Zr–Zr (3.24 to 3.25 Å), 17.5 Zr–Al (2.94 to 3.04 Å) and 2.2 Zr–Co (3.18 Å) bonds per nm², for the two new faces together.", "The slab's two sides differ, so its energy and stress are their means, and any pair of numbers is in the order of the terminations.", "The slab is bare and stoichiometric. A learned potential (PET-OMat) chose its cut and starting positions, from which r²SCAN relaxed it, with its middle held. A reconstruction may have been missed, and no other thickness was tried.", "The remaining notes are on the crystal's structure and ground state.", "r²SCAN puts the magnetic metals Cr, Fe and Co too low in energy beside many of their compounds, so one that has been made can seem unstable, most of all where that element is among its competing phases."], "caution": "The crystal's structure or ground state is in some doubt; see the notes after the results.", "values": {"mean_surface_energy_J_per_m2": 1.72, "work_function_eV": [3.6, 3.47], "mean_tensile_surface_stress_averaged_over_directions_N_per_m": 0.9, "outer_atoms_move_out_from_slab_middle_A": [{"Zr": -0.1}, {"Zr": -0.15}]}, "structure": {"cell": {"a": 7.927, "c": 3.337}, "sites": [["Zr", "3f", 0.4018, 0, 0], ["Zr", "3g", 0.7519, 0, 0.5], ["Co", "1a", 0, 0, 0], ["Al", "2d", "1/3", "2/3", 0.5]], "relaxed_in": "r²SCAN", "starting_structure": "a calculated one from the Materials Project", "slab": {"atoms": 27, "thickness_A": 11.9, "surface_cell": {"a": 3.34, "b": 13.73, "gamma": 90.0}}}, "ground_state": {"method": "r²SCAN", "program": "dft", "energy_above_hull_meV_per_atom": 9, "magnetic_order": "ferromagnetic", "kind_of_order_is_decided_in_this_method": false}, "notes_on_the_results": {"notes": ["The remaining notes are on the crystal's structure and ground state.", "The magnetic order is undecided, since the lowest states are too close to rank with confidence. DFT often gives a metal weak moments that the real one lacks, so this one's may not be real."]}, "run_times": {"this_property": ["The learned potential PET-OMat, first guess at the structure, which DFT may not use (9 atoms): 11 s on 4 vCPUs (AMD EPYC).", "The learned potential PET-OMat, screening and relaxations of candidate slabs, 3 runs (at most 96 atoms): from 39 s (1 face) to 2.0 min (8 faces) on 16 vCPUs, summing to 3.4 min.", "r²SCAN relaxation in a fixed cell, 3 runs (spin-polarised, cell with vacuum): from 2.9 min (36 atoms, 25 k-points, 6 steps) to 4.3 min (27 atoms, 33 k-points, 5 steps) on 16 vCPUs (Intel Xeon), summing to 10 min.", "r²SCAN single point, 6 runs (spin-polarised): from 63 s (9 atoms, 1,190 k-points) to 5.8 min (36 atoms, 49 k-points, cell with vacuum) on 16 vCPUs, summing to 17 min.", "Together these used 8.1 vCPU-hours.", "These runs were for 3 cuts of its faces together."]}}